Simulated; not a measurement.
{"material": "amorphous SiO₂/largely crystalline HfO₂ with an oxide layer of 50% B and 50% Bi", "family": "dipole layers between amorphous silica and largely crystalline hafnia", "design": {"dopant": "Bi", "codopant": "B", "share": 50}, "added_cations_1e14_per_cm2": {"B": 3.63, "Bi": 3.63}, "method": "Learned potentials made this structure. NEP89 quenched the two films, and PET-MAD relaxed them, and then, with every mass set to 25 u, melted the middle of the stack at 5000 K, held it at 3200 K for 4.5 ps, cooled it to 1400 K in 9 ps and then to 100 K, and relaxed it. r²SCAN at 500 eV (PAW, Γ point, dipole correction) then relaxed it for up to 12 steps, towards 0.12 eV/Å. Atoms tagged 0 stayed where the potentials put them, and those tagged 2 moved as one body. The undoped stacks' and crystalline oxides' values were calculated beforehand in the DFT code, with the same PAW files. A threshold shift is the vacuum step of a blank, which is the same stack with a layer of HfO₂, less this stack's.", "check_against_measurements": "This method missed its check: for six elements, differences between mean shifts were 0.32 V off, where 0.25 was allowed and predicting no change gives 0.44. That supports a large change's direction, and not its size. The other quantities are unchecked. No measured shift was compared for B. No measured shift was compared for Bi.", "limits": "There is no silicon channel, gate metal or fixed charge, and the layer was put at the interface by hand. The potentials have no explicit long-range electrostatics. PET-MAD's energies favour large dipoles more than r²SCAN's do, so it probably exaggerates differences between layers. The slab's free faces can set its gap. The melt's height is fixed by an assumed volume for each oxide, which the added thickness mostly repeats.", "note": "This is one small glass. Its step scatters from glass to glass by 0.6 to 1.2 V, depending on the layer, so only the mean of many is a prediction. A state's shares are as the DFT code divides it among the atoms, and another division would give other shares.", "zero_of_the_shifts": "The blank only adds HfO₂ to HfO₂, which should shift nothing, yet its vacuum step lies 0.26 ± 0.05 V from that of the stack with no layer, for an unknown cause. So the zero of these shifts is unsure by about that much, and those from the blank were mostly more negative than the measured ones.", "threshold_shift_of_all_cells_V": {"mean": -0.601, "standard_error": 0.066, "cells": 128, "mean_from_the_stack_with_no_layer": -0.336}, "r2SCAN": {"vacuum_step_hafnia_less_silica_eV": -0.071, "slab_gap_eV": 3.738, "highest_filled_state_shares": {"Si": 0.0, "O": 0.9, "Hf": 0.03, "Bi": 0.06, "B": 0.01}, "lowest_empty_state_shares": {"Si": 0.0, "O": 0.42, "Hf": 0.1, "Bi": 0.47, "B": 0.01}, "threshold_shift_V": -1.724, "largest_force_left_eV_per_angstrom": 0.101, "dopants": {"B": {"effective_coordination_number": 2.97, "oxygen_bond_angstrom": 1.377, "share_of_its_oxygens_on_Si": 0.17, "share_of_its_oxygens_on_Hf": 0.58}, "Bi": {"effective_coordination_number": 3.76, "oxygen_bond_angstrom": 2.185, "share_of_its_oxygens_on_Si": 0.27, "share_of_its_oxygens_on_Hf": 0.53}}, "Si_O_Si_bridges": 44, "oxygens_on_one_Si": 7, "O_O_bonds": 0}, "structure_from_the_learned_potentials": {"cell_angstrom": [10.5, 10.5, 29.0], "elements": "Si O O Si O O Si O O O O O O O O O O O Si Si O Si O O O O Si Si O O Si O O Si Si O Si O Si Si O O O O Si Si O O O O O O O Si Si O O O Si Si Si O O Si O O O Si O O O Si O O O O Hf O O O O Hf O O O O Hf O O O O O O Hf O Hf O O Hf O O O O Hf Hf Hf Hf Hf O Hf Hf Hf Hf O Hf Hf Hf O Hf O O O O Hf O Hf O O O O O O O O O O Hf O O Hf O Hf O O O Bi O O B O Bi B O Bi B O O O O B O O O Bi", "tags": "00100110100011011001000010011011101100100111100001101101110010010111010111121121111211222212122221221222112121112122112211122111221212221122211211111111111111111111", "positions_angstrom": [[9.808, 4.388, 5.96], [6.827, 3.411, 7.754], [3.074, 7.256, 11.613], [0.954, 9.727, 6.408], [6.502, 7.398, 5.412], [4.83, 6.635, 9.85], [2.951, 4.472, 9.077], [2.878, 5.903, 8.316], [8.606, 7.507, 9.726], [0.759, 0.532, 5.422], [5.803, 4.938, 5.964], [9.678, 7.114, 7.416], [5.216, 5.357, 12.113], [4.85, 0.19, 11.154], [9.866, 4.404, 7.575], [3.009, 8.333, 9.152], [9.722, 1.175, 12.101], [4.779, 7.23, 7.249], [6.358, 0.833, 6.396], [8.908, 0.209, 11.148], [8.28, 4.0, 5.566], [10.03, 7.358, 5.852], [0.396, 3.266, 5.468], [7.738, 0.859, 7.294], [6.34, 4.35, 10.06], [0.888, 8.255, 5.726], [6.811, 3.658, 6.158], [9.664, 7.749, 10.949], [2.316, 9.812, 11.142], [4.859, 0.7, 7.112], [10.449, 3.479, 8.721], [3.761, 5.961, 14.081], [4.344, 0.343, 18.297], [3.263, 0.778, 7.546], [5.816, 3.313, 8.979], [3.098, 4.79, 10.662], [3.914, 7.117, 8.592], [10.159, 9.804, 7.43], [6.037, 1.293, 11.084], [6.037, 6.415, 6.607], [4.265, 3.652, 8.573], [10.151, 4.21, 13.119], [5.976, 1.813, 9.544], [1.548, 3.648, 8.844], [4.071, 6.026, 11.189], [0.844, 1.93, 6.273], [7.196, 6.24, 7.766], [6.655, 10.052, 5.415], [10.175, 5.834, 5.286], [3.034, 1.73, 11.906], [9.482, 6.53, 11.958], [2.39, 1.992, 6.836], [0.718, 7.808, 10.448], [3.314, 0.547, 10.808], [7.415, 8.677, 5.809], [9.265, 9.181, 11.557], [9.611, 3.166, 9.964], [3.14, 0.932, 9.196], [9.21, 0.554, 7.942], [8.287, 7.394, 8.184], [2.868, 2.092, 13.552], [6.299, 2.237, 5.551], [8.869, 8.301, 5.165], [2.258, 8.277, 10.623], [10.222, 1.77, 7.472], [7.733, 4.516, 12.206], [10.241, 6.453, 16.795], [6.283, 4.212, 11.666], [7.6, 8.695, 7.451], [9.159, 0.409, 9.525], [2.43, 9.941, 7.076], [8.988, 5.277, 12.875], [1.026, 10.426, 18.077], [6.234, 0.613, 20.137], [6.092, 5.744, 20.057], [6.248, 9.069, 23.824], [6.346, 4.71, 18.3], [2.613, 8.008, 19.909], [2.749, 9.071, 23.826], [3.233, 4.688, 15.901], [1.708, 7.522, 17.644], [8.303, 6.146, 16.154], [7.624, 3.486, 19.314], [4.494, 6.666, 21.822], [1.102, 4.693, 18.276], [4.232, 5.577, 18.08], [4.492, 2.668, 23.398], [9.746, 6.63, 23.783], [0.996, 9.39, 22.013], [2.746, 3.817, 23.835], [6.212, 5.706, 16.422], [6.243, 1.375, 23.769], [4.638, 8.316, 18.333], [2.746, 0.006, 22.292], [0.988, 1.42, 21.813], [6.248, 0.006, 22.296], [4.492, 1.415, 21.812], [9.965, 2.798, 20.021], [9.747, 0.01, 22.299], [9.748, 9.073, 23.83], [10.162, 7.979, 19.589], [4.497, 9.388, 22.007], [7.996, 1.419, 21.816], [4.498, 7.922, 23.402], [0.804, 1.319, 19.599], [8.164, 1.597, 19.729], [0.993, 2.668, 23.403], [2.933, 3.85, 17.811], [6.241, 3.817, 23.825], [1.098, 6.573, 19.543], [8.416, 7.245, 19.836], [9.582, 4.162, 18.546], [7.999, 7.922, 23.403], [6.528, 9.756, 16.26], [6.244, 5.257, 22.302], [2.745, 5.257, 22.308], [4.28, 6.797, 19.727], [8.029, 8.034, 15.852], [0.997, 7.924, 23.408], [9.744, 1.378, 23.773], [9.821, 2.141, 17.693], [7.226, 8.65, 19.23], [7.33, 1.103, 17.927], [9.746, 5.26, 22.309], [7.999, 6.668, 21.821], [2.789, 9.423, 18.424], [9.654, 0.25, 20.188], [8.229, 4.102, 16.876], [7.997, 4.142, 22.016], [8.0, 9.391, 22.01], [2.79, 5.47, 20.215], [2.746, 6.629, 23.779], [4.912, 3.194, 18.57], [2.742, 1.375, 23.764], [0.995, 4.144, 22.021], [6.249, 6.626, 23.773], [6.129, 9.882, 18.204], [2.479, 2.586, 19.387], [4.491, 4.139, 22.01], [7.994, 2.671, 23.403], [9.743, 3.819, 23.835], [4.288, 1.658, 19.739], [2.664, 0.192, 20.157], [0.992, 6.671, 21.825], [9.832, 5.489, 20.175], [4.34, 6.695, 16.038], [2.953, 10.229, 16.296], [3.262, 3.668, 13.658], [7.808, 9.341, 15.974], [0.662, 8.346, 15.674], [0.512, 2.785, 11.909], [0.684, 7.427, 16.68], [3.717, 1.196, 14.602], [8.277, 1.927, 16.227], [3.255, 1.04, 15.924], [8.113, 5.985, 18.336], [1.295, 1.891, 13.789], [8.85, 10.249, 15.93], [8.491, 5.79, 14.285], [3.38, 4.736, 14.498], [5.875, 2.648, 12.001], [7.339, 0.445, 11.415], [2.919, 2.135, 16.676], [0.649, 10.405, 15.894]]}, "structure_after_r2SCAN": {"cell_angstrom": [10.5, 10.5, 29.0], "elements": "Si O O Si O O Si O O O O O O O O O O O Si Si O Si O O O O Si Si O O Si O O Si Si O Si O Si Si O O O O Si Si O O O O O O O Si Si O O O Si Si Si O O Si O O O Si O O O Si O O O O Hf O O O O Hf O O O O Hf O O O O O O Hf O Hf O O Hf O O O O Hf Hf Hf Hf Hf O Hf Hf Hf Hf O Hf Hf Hf O Hf O O O O Hf O Hf O O O O O O O O O O Hf O O Hf O Hf O O O Bi O O B O Bi B O Bi B O O O O B O O O Bi", "tags": "00100110100011011001000010011011101100100111100001101101110010010111010111121121111211222212122221221222112121112122112211122111221212221122211211111111111111111111", "positions_angstrom": [[9.808, 4.388, 5.96], [6.827, 3.411, 7.754], [3.05, 7.3, 11.562], [0.954, 9.727, 6.408], [6.502, 7.398, 5.412], [4.82, 6.644, 9.856], [2.952, 4.476, 9.086], [2.878, 5.903, 8.316], [8.604, 7.544, 9.726], [0.759, 0.532, 5.422], [5.803, 4.938, 5.964], [9.678, 7.114, 7.416], [5.209, 5.383, 12.119], [4.798, 0.269, 11.206], [9.866, 4.404, 7.575], [3.018, 8.354, 9.122], [9.667, 1.278, 12.067], [4.779, 7.23, 7.249], [6.358, 0.833, 6.396], [8.893, 0.248, 11.149], [8.28, 4.0, 5.566], [10.03, 7.358, 5.852], [0.396, 3.266, 5.468], [7.738, 0.859, 7.294], [6.324, 4.371, 10.056], [0.888, 8.255, 5.726], [6.811, 3.658, 6.158], [9.673, 7.79, 10.944], [2.301, 9.854, 11.121], [4.859, 0.7, 7.112], [10.45, 3.488, 8.729], [3.585, 6.148, 13.939], [3.786, 0.758, 18.2], [3.263, 0.778, 7.546], [5.816, 3.322, 8.983], [3.1, 4.808, 10.666], [3.914, 7.117, 8.592], [10.159, 9.804, 7.43], [6.025, 1.319, 11.102], [6.037, 6.415, 6.607], [4.265, 3.652, 8.573], [9.982, 4.317, 13.361], [5.971, 1.827, 9.558], [1.549, 3.654, 8.847], [4.053, 6.054, 11.208], [0.844, 1.93, 6.273], [7.196, 6.24, 7.766], [6.655, 10.052, 5.415], [10.175, 5.834, 5.286], [2.946, 1.821, 11.893], [9.536, 6.54, 11.929], [2.39, 1.992, 6.836], [0.71, 7.856, 10.396], [3.269, 0.62, 10.824], [7.415, 8.677, 5.809], [9.296, 9.228, 11.559], [9.58, 3.19, 9.949], [3.135, 0.955, 9.192], [9.21, 0.554, 7.942], [8.287, 7.394, 8.184], [2.758, 2.261, 13.527], [6.299, 2.237, 5.551], [8.869, 8.301, 5.165], [2.247, 8.326, 10.581], [10.222, 1.77, 7.472], [7.74, 4.57, 12.175], [9.651, 6.919, 16.776], [6.283, 4.252, 11.664], [7.6, 8.695, 7.451], [9.148, 0.417, 9.522], [2.43, 9.941, 7.076], [8.892, 5.419, 12.937], [0.468, 10.844, 17.988], [5.64, 1.059, 20.049], [5.508, 6.152, 19.958], [5.659, 9.53, 23.732], [5.777, 5.153, 18.198], [2.039, 8.44, 19.833], [2.161, 9.532, 23.734], [2.741, 5.027, 15.74], [1.129, 7.982, 17.571], [7.763, 6.578, 16.008], [7.072, 3.923, 19.127], [3.906, 7.127, 21.73], [0.575, 5.125, 18.126], [3.661, 6.004, 17.945], [3.904, 3.129, 23.306], [9.157, 7.091, 23.691], [0.407, 9.852, 21.921], [2.157, 4.278, 23.744], [5.669, 6.118, 16.284], [5.655, 1.836, 23.677], [4.058, 8.719, 18.24], [2.158, 0.467, 22.201], [0.4, 1.881, 21.721], [5.659, 0.467, 22.204], [3.903, 1.876, 21.72], [9.392, 3.229, 19.849], [9.159, 0.471, 22.207], [9.159, 9.534, 23.739], [9.554, 8.41, 19.477], [3.908, 9.85, 21.915], [7.408, 1.88, 21.725], [3.909, 8.383, 23.311], [0.237, 1.742, 19.494], [7.584, 2.06, 19.671], [0.405, 3.129, 23.311], [2.388, 4.243, 17.673], [5.652, 4.278, 23.734], [0.504, 7.026, 19.444], [7.826, 7.636, 19.729], [9.071, 4.593, 18.365], [7.41, 8.383, 23.312], [5.99, 10.096, 16.232], [5.656, 5.718, 22.21], [2.156, 5.718, 22.216], [3.694, 7.214, 19.634], [7.486, 8.444, 15.558], [0.408, 8.385, 23.316], [9.156, 1.839, 23.682], [9.341, 2.584, 17.484], [6.585, 9.035, 19.23], [6.829, 1.462, 17.874], [9.158, 5.721, 22.217], [7.411, 7.129, 21.729], [2.226, 9.831, 18.344], [9.071, 0.71, 20.09], [7.766, 4.539, 16.693], [7.408, 4.603, 21.924], [7.412, 9.852, 21.919], [2.206, 5.912, 20.117], [2.158, 7.09, 23.687], [4.335, 3.62, 18.475], [2.153, 1.836, 23.672], [0.407, 4.605, 21.929], [5.661, 7.088, 23.682], [5.564, 10.281, 18.153], [1.902, 3.006, 19.239], [3.903, 4.6, 21.919], [7.406, 3.132, 23.311], [9.155, 4.28, 23.743], [3.707, 2.077, 19.642], [2.095, 0.633, 20.064], [0.404, 7.132, 21.733], [9.249, 5.911, 20.046], [3.817, 7.07, 15.909], [2.394, 10.584, 16.197], [3.043, 3.863, 13.567], [7.258, 9.737, 15.835], [0.078, 8.783, 15.591], [0.355, 2.985, 12.02], [0.1, 7.891, 16.618], [3.582, 1.498, 14.689], [7.697, 2.326, 16.155], [2.83, 1.374, 15.898], [7.493, 6.443, 18.177], [1.189, 1.988, 13.757], [8.284, 10.668, 15.793], [8.221, 6.118, 14.181], [3.103, 4.973, 14.384], [5.898, 2.683, 12.014], [7.311, 0.434, 11.402], [2.404, 2.487, 16.564], [0.12, 10.849, 15.816]]}, "run_times": ["melt and quench of 2 cells with the learned potential PET-MAD, 64 runs (164 atoms): 2,165 to 8,249 s each on 4 vCPUs (AMD EPYC, Intel Xeon).", "r²SCAN relaxation, 128 runs (164 atoms): 113 to 926 s each on 16 vCPUs (AMD EPYC, Intel Xeon).", "HSE06 single point, 4 runs (164 atoms): 850 to 1,168 s each on 16 vCPUs (Intel Xeon)."]}